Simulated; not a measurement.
{"formula": "PdPtAuIn", "space_group": "Pmmm", "property": "phonon-limited electrical resistivity", "method": {"name": "Harmonic phonons and their coupling to the electrons by linear response in PBEsol, with spin–orbit coupling, and then the Boltzmann equation, whose result our own script scales to the converged plasma energy", "program": "dft", "known_error": "In our tests on 16 heavy metals it gave 0.6 to 1.3 times the measured resistivities, and typically 0.85 times."}, "notes": ["Pd and Pt are ordered here on sites with like surroundings, over which a real sample may mix them at random. The resistivity is the ordered model's. Scattering by disorder is left out, and can far outweigh the phonons', so the disordered alloy's may be many times higher.", "The mesh of phonons stands for a supercell 12 Å wide. The electrons' smearing of 0.4 eV, with which the phonons were calculated, can hide a weak charge-density wave. For the sums over the Fermi surface, the phonons and their coupling were interpolated onto a much denser mesh.", "The resistivity that is given without an axis is the inverse of the conductivity's mean over directions, the mean free path is a mean too, and the plasma energy a root mean square.", "In our tests on 19 superconductors, which were without spin–orbit coupling, λ in PBEsol missed the value inferred from experiment by a factor of 1.4 on average.", "It's in PBEsol since we don't run r²SCAN's linear response with spin–orbit coupling."], "caution": "Some of these results are doubtful; see the notes after them.", "structure": {"cell": {"a": 3.884, "b": 4.135, "c": 4.154}, "sites": [["Pd", "1a", 0, 0, 0], ["Pt", "1g", 0, 0.5, 0.5], ["Au", "1f", 0.5, 0.5, 0], ["In", "1d", 0.5, 0, 0.5]], "relaxed_in": "r²SCAN", "starting_structure": "a calculated one from the Alexandria database"}, "values": {"resistivity_300K_microohm_cm": 12, "resistivity_by_axis_300K_microohm_cm": {"a": 8.6, "b": 12, "c": 16}, "resistivity_rise_300K_percent_per_K": 0.35, "resistivity_77K_microohm_cm": 2.3, "resistivity_of_8nm_wire_along_best_of_three_axes_300K_microohm_cm": 36, "current_weighted_mean_free_path_300K_nm": 24, "drude_lifetime_300K_fs": 34, "electronic_thermal_conductivity_by_wiedemann_franz_300K_W_per_m_K": 63, "plasma_energy_eV": 3.5, "plasma_energy_by_axis_eV": {"a": 4.2, "b": 3.4, "c": 3.0}, "root_mean_square_fermi_speed_1e6_m_per_s": 0.68, "states_of_both_spins_at_fermi_level_per_eV_per_atom": 0.17, "electron_phonon_coupling_lambda": 0.12, "transport_electron_phonon_coupling": 0.13, "phonon_energy_below_which_half_of_the_transport_coupling_lies_meV": 11, "phonon_energy_below_which_half_of_the_resistivity_at_77K_lies_meV": 10}, "ground_state": {"method": "r²SCAN", "program": "dft", "energy_above_hull_meV_per_atom": 0, "magnetic_order": "none"}, "notes_on_the_results": {"notes": ["The values aren't for the structure given, but for the one to which it relaxes again in PBEsol without spin–orbit coupling, where its volume is 2.0% smaller.", "In μΩ cm, the resistivity is 1207 times the transport coupling, λ_tr, over the square of the plasma energy in eV, times 0.98 for how fully 300 K excites the phonons, and times 0.97 for the rest: the current favours the states that scatter least, and the bands change within kT of the Fermi level. The rise with temperature and the value at 77 K are by Ziman's formula, which at 77 K lay 10 to 80% above the full Boltzmann equation in our tests.", "The wire is a square one along a, the best of three directions at right angles, whose walls scatter every electron diffusely. Wires in other directions may differ: in our two tests on cubic metals, they gave up to 7% more in NiAl, and about twice as much in ReO₃.", "The mean free path isn't scaled to the converged plasma energy, and its convergence with the mesh for the Fermi surface wasn't checked. With an eighth of the points on the mesh for the Fermi surface, the resistivity comes out 2% lower, and changes by up to 3% along single directions, and the wire's differs by 1%. The full mesh's density of states is within 3% of the converged one. The phonons' own mesh wasn't refined. The phonons were calculated directly at none of the wavevectors that would double the primitive cell, so an instability there could be missed."]}, "run_times": {"this_property": ["PBEsol single point (4 atoms, 128 k-points): 6 s on 4 vCPUs (Intel Xeon).", "PBEsol relaxation (4 atoms, 588 k-points, 5 steps): 13 s on 4 vCPUs (Intel Xeon).", "PBEsol relaxation (4 atoms, 3,168 k-points, 5 steps): 15 s on 16 vCPUs (Intel Xeon).", "PBEsol+SOC DFPT electron–phonon coupling with its ground state, Boltzmann resistivity and Eliashberg equations (4 atoms, 9×9×9 k-mesh, 3×3×3 q-mesh, 22×22×22 fine k- and q-mesh): 22 min on 60 vCPUs (Intel Xeon).", "Together these used 22 vCPU-hours."]}}